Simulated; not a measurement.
{"formula": "HfRh2Au", "space_group": "P4/mmm", "property": "relaxed structure and formation energy", "method": {"name": "r²SCAN", "program": "our DFT code", "known_error": "On alloys and other crystals with few anions or none in our tests, it missed measured formation enthalpies by 0.05 eV per atom and volumes by 1.5% on average. Its competing phases and elements may have used any of our builds. Put on one zero, their energies agreed within 0.13 meV per atom in nine of ten, but about one magnetic run in fifty ended in another state."}, "notes": ["A learned potential took the relaxation's first steps, and DFT finished it. No distortion of lower symmetry was looked for, except any that an order of spins or orbitals brings, so the crystal may be unstable against one.", "The values with spin–orbit coupling rest on a further run, with no atom moved and the spins started along c. All the others leave it out. In our tests on six compounds, our DFT code and VASP differed by 0.01 eV per atom on average in the coupling's effect on the formation energy.", "The hull is built from a list of measured and predicted phases of these elements, in the same method. Most of those were relaxed by a learned potential and then loosely by DFT, which in a few left the potential's cell as it was.", "In our tests the cohesive energies of 22 transition metals missed by 0.4 eV per atom on average, and a compound carries its elements' errors in proportion.", "The states at the Fermi level are averaged over about 0.1 eV.", "The formation energy is relative to hcp Hf, fcc Rh and fcc Au.", "Our list of phases has no other structure of this formula, so none was compared."], "caution": "Some of these results are doubtful; see the notes after them.", "values": {"formation_energy_eV_per_atom": -0.753, "energy_above_hull_meV_per_atom": 0, "cohesive_energy_eV_per_atom": 5.92, "band_gap_eV": 0.0, "states_at_fermi_level_per_eV_per_atom": 0.67, "unenhanced_sommerfeld_coefficient_mJ_per_K2_per_mol_of_atoms": 1.59, "density_g_per_cm3": 15.29, "volume_Å3_per_atom": 15.79, "magnetic_order": "ferromagnetic", "kind_of_order_is_decided_in_this_method": false, "net_moment_μB_per_formula_unit": 0.42, "formation_energy_with_spin_orbit_eV_per_atom": -0.774, "band_gap_with_spin_orbit_eV": 0.0, "states_at_fermi_level_with_spin_orbit_per_eV_per_atom": 0.71, "dimensions_of_bonding": 3, "is_polar": false, "nearest_neighbours_Å": {"Hf–Rh": 2.79, "Rh–Au": 2.79}, "neighbours": {"Hf": "8 Rh at 2.79 Å and 4 Au at 2.88 Å [cuboctahedron]", "Rh": "4 Hf at 2.79 Å, 4 Au at 2.79 Å and 4 Rh at 2.88 Å [cuboctahedron]", "Au": "8 Rh at 2.79 Å and 4 Hf at 2.88 Å [cuboctahedron]"}, "shortest_distances_of_other_pairs_Å": {"Hf–Hf": 3.8, "Au–Au": 3.8}, "lowest_mixture_of_other_formulas": [{"formula": "Hf2Rh5Au", "space_group": "Pbam", "share_of_atoms": 0.667, "formation_energy_eV_per_atom": -0.77, "structure_is_by_analogy": true}, {"formula": "HfRhAu2", "space_group": "P4/nmm", "share_of_atoms": 0.333, "formation_energy_eV_per_atom": -0.633, "structure_is_from": "Alexandria"}], "energy_above_that_mixture_meV_per_atom": -28}, "structure": {"cell": {"a": 4.076, "c": 3.801}, "sites": [["Hf", "1a", 0, 0, 0], ["Rh", "2e", 0, 0.5, 0.5], ["Au", "1c", 0.5, 0.5, 0]], "relaxed_in": "r²SCAN", "before_relaxation": {"source": "a calculated one from the Alexandria database", "space_group": "P4/mmm", "cell": {"a": 4.106, "c": 3.832}, "sites": [["Hf", "1a", 0, 0, 0], ["Rh", "2e", 0, 0.5, 0.5], ["Au", "1c", 0.5, 0.5, 0]]}}, "notes_on_the_results": {"notes": ["The relaxed crystal is itself among the listed phases, one from Alexandria.", "The magnetic order is undecided, since the lowest states are too close to rank with confidence. DFT often gives a metal weak moments that the real one lacks, so this one's may not be real."]}, "run_times": {"relaxation_and_ground_state": ["The learned potential PET-MAD, first guess at the structure, which DFT may not use (4 atoms): 11 s on 4 vCPUs (AMD EPYC).", "Our DFT code, r²SCAN single point, 22 runs: from 4 s (4 atoms, 128 k-points, spin-polarised) to 55 s (8 atoms, 250 k-points, spin-polarised, light settings) on 4 vCPUs, summing to 5.6 min.", "Our DFT code, r²SCAN relaxation, 5 runs (4 atoms): from 6 s (588 k-points, 4 steps) to 87 s (3,072 k-points, spin-polarised, 5 steps) on 4 vCPUs (Intel Xeon), summing to 3.4 min.", "Our DFT code, r²SCAN single point with band energies (4 atoms, 3,072 k-points, bands at 307 k-points, spin-polarised): 34 s on 4 vCPUs (Intel Xeon Platinum 8488C).", "Our DFT code, r²SCAN single point with density of states (4 atoms, 2,304 k-points, spin-polarised): 25 s on 4 vCPUs (Intel Xeon 6975P-C).", "Our DFT code, r²SCAN+SOC single point with density of states (4 atoms, 2,304 k-points): 4.5 min on 4 vCPUs (Intel Xeon 6975P-C).", "Together these used 59 vCPU-minutes."]}}